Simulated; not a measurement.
{"formula": "AsS2", "space_group": "P2_1", "property": "band gap under pressure", "method": {"name": "r²SCAN+rVV10, from cells of slightly less and more volume with the shape and atoms relaxed, at 0 K", "program": "our DFT code", "known_error": "In our tests of r²SCAN on nine mostly stiff crystals without moments, the gap's dE/d ln V was on average 1.0 eV from the measured one and its dE/dP 7 meV per GPa, though a soft crystal's error per GPa can be many times that."}, "notes": ["Its molecules, chains or layers are only weakly bound to one another, so the modulus, and any slope per GPa, is rough.", "The remaining notes are on the crystal's structure and ground state.", "The gap in r²SCAN+rVV10 is typically 20 to 30% too narrow, by our tests."], "caution": "The crystal's structure or ground state is in some doubt; see the notes after the results.", "values": {"gap_slope_with_pressure_meV_per_GPa": -85.2, "gap_slope_with_log_volume_eV": 1.51, "least_direct_gap_slope_with_log_volume_eV": 1.51, "hydrostatic_bulk_modulus_GPa": 17.7}, "structure": {"cell": {"a": 7.154, "b": 10.007, "c": 7.923, "beta": 106.17}, "sites": [["As", "2a", 0.0354, 0, 0.3759], ["As", "2a", 0.1107, 0.5092, 0.1562], ["As", "2a", 0.2676, 0.2839, 0.9375], ["As", "2a", 0.4055, 0.2906, 0.4684], ["S", "2a", 0.051, 0.2848, 0.6595], ["S", "2a", 0.0532, 0.2877, 0.1117], ["S", "2a", 0.237, 0.9742, 0.6591], ["S", "2a", 0.2692, 0.0007, 0.2194], ["S", "2a", 0.3186, 0.5055, 0.9783], ["S", "2a", 0.3191, 0.5065, 0.4359], ["S", "2a", 0.3616, 0.7884, 0.6858], ["S", "2a", 0.3956, 0.8155, 0.2457]], "relaxed_in": "r²SCAN+rVV10", "starting_structure": "a calculated one from the Materials Project"}, "ground_state": {"method": "r²SCAN+rVV10", "program": "our DFT code", "energy_above_hull_meV_per_atom": 19, "band_gap_eV": 1.43, "magnetic_order": "none"}, "notes_on_the_results": {"notes": ["With 2% less and more volume (steps of 0.02 in ln V), and the shape and atoms relaxed, the pressure changes by +0.38 and −0.33 GPa, which is a bulk modulus of 17.7 GPa. Each 1% of volume changes a by 0.36%, b by 0.35% and c by 0.31%, and the angles too.", "The r²SCAN+rVV10 gap changes by −30 meV when squeezed and by +30 meV when stretched, so dE/d ln V is 1.51 eV and dE/dP is −85.2 meV per GPa.", "The gap stays direct, so the least direct gap has nearly the same slope.", "The remaining notes are on the crystal's structure and ground state.", "Only estimates put some other structures of this formula higher, so one may still be lower. They rest partly on a stored DFT result in ABINIT's r²SCAN, shifted by a fit to the scale of our DFT code's r²SCAN+rVV10, and partly on a structure that a learned potential relaxed, and DFT didn't."]}, "run_times": {"this_property": ["Our DFT code, r²SCAN+rVV10 relaxation in a fixed cell, 7 runs (24 atoms, 72 k-points): from 77 s (1 step) to 5.1 min (7 steps) on 16 vCPUs, summing to 22 min.", "Our DFT code, r²SCAN+rVV10 single point with band energies, 3 runs (24 atoms, 20 k-points, bands at 28 k-points): 14 to 46 s each on 16 vCPUs (AMD EPYC), summing to 78 s.", "Together these used 6.1 vCPU-hours."]}}